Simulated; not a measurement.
{"formula": "Cs2TlAs", "space_group": "Amm2", "property": "band gap", "method": {"name": "HSE06, without phonons or spin–orbit coupling, but for the values that name the coupling", "program": "dft", "known_error": "In our tests on 27 semiconductors to which it gave under 1 eV, HSE06 missed the measured gap by 0.2 eV on average."}, "notes": ["HSE06's band edges were sought on its k-mesh, at points where the ground state's bands lie at or near their edges, and where its own levels pointed to a narrower gap. So a place that symmetry doesn't fix is usually taken from those bands, and is only rough.", "The change that spin–orbit coupling makes to the gap is from HSE06 made self-consistent with it.", "In our tests on 16 gaps under 4 eV, HSE06 with the coupling was 0.2 eV narrower than measured on average, and it can be 1 eV narrower in an ionic crystal.", "Coordinates of k are in the reciprocal axes of the conventional cell."], "values": {"band_gap_eV": 0.68, "gap_type": "indirect, but nearly direct", "valence_top_at": "near k = (0, 0.45, 0)", "conduction_bottom_at": "near k = (0, 0.56, 0)", "least_direct_gap_eV": 0.69, "least_direct_gap_at": "near k = (0, 0.54, 0)", "band_gap_with_spin_orbit_eV": 0.59, "least_direct_gap_with_spin_orbit_eV": 0.62}, "structure": {"cell": {"a": 4.412, "b": 5.622, "c": 13.786}, "sites": [["Cs", "2a", 0, 0, 0], ["Cs", "2b", 0.5, 0, 0.3015], ["Tl", "2a", 0, 0, 0.7016], ["As", "2b", 0.5, 0, 0.5784]], "relaxed_in": "r²SCAN+rVV10", "starting_structure": "a calculated one from the Alexandria database"}, "ground_state": {"method": "r²SCAN+rVV10", "program": "dft", "energy_above_hull_meV_per_atom": 40, "band_gap_eV": 0.44, "band_gap_with_spin_orbit_eV": 0.36, "magnetic_order": "none"}, "notes_on_the_results": {"notes": ["At their nearest, the two edges' k-points lie 0.12 Å⁻¹ apart.", "The coupling changes the ground state's gap by at most a third, and on average narrows its direct gaps by under a third of the least one, so the bands are taken not to be inverted by it.", "The remaining notes are on the crystal's structure and ground state.", "The crystal lies 40 meV per atom above another structure of this formula, one built by analogy with a form of Na₂TlAs, in space group P2_1/m."]}, "run_times": {"this_property": ["HSE06 single point with band energies (4 atoms, 90 k-points, bands at 9 k-points): 11 s on 16 vCPUs (AMD EPYC).", "HSE06+SOC single point with band energies (4 atoms, 90 k-points, bands at 4 k-points): 1.9 min on 16 vCPUs (Intel Xeon).", "Together these used 34 vCPU-minutes."]}}